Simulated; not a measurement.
{"formula": "ZrTaMn2", "space_group": "P4/mmm", "property": "orbital make-up of the electronic states", "method": {"name": "r²SCAN, with Löwdin's projections of the states", "program": "our DFT code", "known_error": "In our tests on 61 crystals, our DFT code and VASP agreed within 0.05 eV on a centre and 1 point on a share nine times in ten, but another choice of orbitals often changes a share by 10 to 60% of itself, and typically moves a centre by 0.1 eV, or by 0.3 for an early metal's d and 0.7 for a metal's p."}, "notes": ["Our DFT code projects the states on free atoms' orbitals, made orthogonal by Löwdin's method, and our own script averages over energy, so counts and shares are approximate.", "A shell's centre is the mean energy of the middle 80% of its filled states, over all its element's atoms, and its marks are the means around their 10% and 90% points. Its count includes its share of the bonds, so a formally empty shell has one too.", "Energies are from the Fermi level, and states are counted down to −12 eV, or −17 for Zr 4d and Ta 5d. A shell may have gaps between its marks, so its centre is a mean and needn't be a level. Weight in a distant band can pull a mark far out, and the centre too.", "Densities of states are of both spins, and are converged to about 5%, except beside narrow peaks and in dips. Those at the Fermi level are averaged over about 0.1 eV, so beside a steep edge they take in its tail.", "The rest of the states lies in shells that aren't named, such as most elements' outer s, or in no orbital, as between the atoms. Most metals' empty p shells aren't projected on, so their neighbours' counts and shares take in part of that weight.", "These states are calculated without spin–orbit coupling, which would split Ta 5d.", "The remaining notes are on the crystal's structure and ground state.", "r²SCAN can give a metal moments that are too large, or that the real one lacks, and can choose the wrong order."], "caution": "The crystal's structure or ground state is in some doubt; see the notes after the results.", "values": {"filled_shells": {"Zr 4d": {"electrons_per_atom": 3.2, "centre_eV": -2.01, "lower_mark_eV": -3.7, "upper_mark_eV": -0.6}, "Ta 5d": {"electrons_per_atom": 4.0, "centre_eV": -2.44, "lower_mark_eV": -4.0, "upper_mark_eV": -0.9}, "Mn 3d": {"electrons_per_atom": 6.0, "centre_eV": -1.44, "lower_mark_eV": -3.0, "upper_mark_eV": -0.4}}, "states_at_the_fermi_level_per_eV_per_atom": 0.56, "mean_states_per_eV_per_atom_in_ranges_from_the_fermi_level": {"−1.5 to 0 eV": 1.6, "−0.3 to 0 eV": 0.82, "0 to 0.3 eV": 0.57, "0 to 1.5 eV": 0.6}, "shares_at_the_fermi_level_percent": {"Mn 3d": 64, "Zr 4d": 10, "Ta 5d": 8, "the rest": 18}, "states_at_the_fermi_level_per_eV_per_atom_of_its_element": {"Zr 4d": 0.23, "Ta 5d": 0.18, "Mn 3d": 0.71}}, "structure": {"cell": {"a": 3.102, "c": 6.258}, "sites": [["Zr", "1a", 0, 0, 0], ["Ta", "1b", 0, 0, 0.5], ["Mn", "2h", 0.5, 0.5, 0.2643]], "relaxed_in": "r²SCAN", "starting_structure": "a calculated one from the Alexandria database"}, "ground_state": {"method": "r²SCAN", "program": "our DFT code", "energy_above_hull_meV_per_atom": 153, "magnetic_order": "ferromagnetic", "kind_of_order_is_decided_in_this_method": false}, "notes_on_the_results": {"notes": ["Within 1.5 eV of the Fermi level the density of states, per eV and atom and averaged over about 0.1 eV, is highest (2.24) at −1.00 eV. It stays above half of that from −2.28 to −0.28 eV, which reaches beyond those 1.5 eV. Within 1.5 eV of the Fermi level it is lowest (0.20) at +0.55 eV.", "The remaining notes are on the crystal's structure and ground state.", "Another structure of this formula, one built by analogy with a form of ZrTaTc₂, in space group I4/mmm, lies 6 meV per atom below the crystal.", "The magnetic order is undecided, since the lowest states are too close to rank with confidence."]}, "run_times": {"this_property": ["Our DFT code, r²SCAN single point with density of states (4 atoms, 726 k-points, 4,851-point k-mesh for the density of states, spin-polarised): 56 s on 4 vCPUs (AMD EPYC)."]}}